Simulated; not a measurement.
{"formula": "K3YbV2O8", "space_group": "P-3m1", "property": "orbital make-up of the electronic states", "method": {"name": "r²SCAN, with Löwdin's projections of the states", "program": "our DFT code", "known_error": "In our tests on 61 crystals, our DFT code and VASP agreed within 0.05 eV on a centre and 1 point on a share nine times in ten, but another choice of orbitals often changes a share by 10 to 60% of itself, and typically moves a centre by 0.1 eV, or by 0.3 for an early metal's d and 0.7 for a metal's p."}, "notes": ["Our DFT code projects the states on free atoms' orbitals, made orthogonal by Löwdin's method, and our own script averages over energy, so counts and shares are approximate.", "The values leave out spin–orbit coupling.", "The remaining notes are on the crystal's structure and ground state.", "r²SCAN binds trivalent Yb too weakly, by about 0.6 eV for each Yb atom beyond its usual error, and divalent YbCl₂ by 0.4, in our tests against measurement. It also puts Yb's filled 4f levels too high, which narrows the gap of a compound of divalent Yb or closes it.", "Beside the open 4f shell of trivalent Ce, Eu or Yb, the gap in r²SCAN usually opens at the 4f levels, and was 4 to 8 times too narrow in our tests on five oxides.", "With spin–orbit coupling a gap in r²SCAN is usually too narrow, so it needn't be nearer the real one than the gap without.", "r²SCAN can choose the wrong magnetic order, or give one to a crystal that really has none."], "caution": "The crystal's structure or ground state is in some doubt; see the notes after the results.", "values": {"filled_shells": null, "shares_of_the_band_edges_percent": null}, "structure": {"cell": {"a": 5.884, "c": 7.486}, "sites": [["K", "1a", 0, 0, 0], ["K", "2d", "1/3", "2/3", 0.3182], ["Yb", "1b", 0, 0, 0.5], ["V", "2d", "1/3", "2/3", 0.7575], ["O", "2d", "1/3", "2/3", 0.9772], ["O", "6i", 0.1741, 0.8259, 0.6755]], "relaxed_in": "r²SCAN", "starting_structure": "a calculated one from the Materials Project"}, "ground_state": {"method": "r²SCAN", "program": "our DFT code", "energy_above_hull_meV_per_atom": 0, "magnetic_order": "ferromagnetic", "kind_of_order_is_decided_in_this_method": false}, "notes_on_the_results": {"notes": ["A run for this analysis departs from the ground state's: the bands overlap by at least 0.05 eV where they had a gap of 1.00, though this report still divides filled states from empty ones at the valence-band top. So one of the two isn't converged, or they are in different states. For that reason its figures, which follow, don't count as the crystal's values. Filled states per atom, of the shells that this analysis covers, with their centre, and in brackets their mean energies around the 10% and the 90% mark: K 3p, 5.9 electrons at −12.19 eV (−12.31 to −12.10); Yb 5d, 1.2 electrons at −3.31 eV (−4.14 to −1.82); Yb 4f, 13.2 electrons at −1.56 eV (−2.66 to −0.34); V 3d, 3.0 electrons at −3.62 eV (−4.21 to −2.70); O 2p, 4.9 electrons at −2.54 eV (−3.99 to −1.03). Energies are from the valence-band top, and states are counted down to −12 eV, or −17 for K 3p. A shell may have gaps between its marks, and a little weight in a distant band can pull either one far out. The d shell of Yb is wide enough to take in part of its neighbours' states, so its count can be too high.", "A run for this analysis departs from the ground state's: the bands overlap by at least 0.05 eV where they had a gap of 1.00, though this report still divides filled states from empty ones at the valence-band top. So one of the two isn't converged, or they are in different states. For that reason its figures, which follow, don't count as the crystal's values. States within 0.3 eV of the valence-band top: 90% Yb 4f, 7% O 2p and 1% V 3d. The highest filled state itself is 90% Yb 4f, 8% O 2p and 1% V 3d. States within 0.3 eV of the conduction-band bottom: 90% Yb 4f, 8% O 2p and 1% V 3d. The lowest empty state itself is 90% Yb 4f, 7% O 2p and 2% V 3d. The analysis covers only Yb 5d, Yb 4f, V 3d and O 2p, so any other shell, such as the s of K, Yb and V, counts among the other orbitals, however large its part. The other spin's edge lies 0.38 eV below the top and 2.45 eV above the bottom. The top and the bottom have the same spin.", "The remaining notes are on the crystal's structure and ground state.", "The magnetic order is undecided, since the runs disagree on how the lowest states rank.", "The magnetic order is in doubt, since the runs that ranked the orders may have filled the orbitals differently.", "An earlier run with moments ended about 22 meV per atom below the ground state that is given, in a state of the electrons that the final runs didn't find again. So the crystal's energy is probably too high by about that, and the differences between its magnetic orders are in doubt."]}, "run_times": {"this_property": ["Our DFT code, r²SCAN single point with density of states, 2 runs (14 atoms, 968-point k-mesh for the density of states, spin-polarised): 39 s (100 k-points) and 47 s (245 k-points) on 16 vCPUs (AMD EPYC)."]}}